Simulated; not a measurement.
{"material": "TiAl(101) on HfO₂(110) (polar orthorhombic hafnia structure)", "family": "metal films on oxides and halides", "design": {"metal": "TiAl(101)", "substrate": "o-HfO2(110)"}, "interface": "TiAl(101) on HfO₂(110) (polar orthorhombic hafnia structure)", "metal_structure": "L1₀", "model": "A clean film on a clean face, at 0 K. It is strained to a common cell with at least six of its atoms to a layer, and never to a smaller one or a multiple of that, even where the two lattices match, so it usually meets the face at many different sites. The work of adhesion is the work to part them, or twice the metal's surface energy if that is less. The contact angle follows from it by the Young–Dupré equation.", "method": "r²SCAN+rVV10 with PAW at 450 eV, in the DFT code. The learned potential PET-MAD searched for the face's reconstruction and the film's placing, and DFT relaxed the lowest that it found, with the ceramic's lower half held and the film's outer layers rigid. There is no dipole correction. Each material's crystal and surface energy, and an insulator's band edges, were calculated once beforehand, and aren't among this design's timed runs.", "check_against_measurements": {"summary": "The work of adhesion was compared with published wetting, mostly read at second hand (Harding 1970, Ogino 1973, Li 1992, Gladkikh 2015, and others). Nearly all is of liquid drops, whose works were divided by 0.78, the median ratio of the liquids' measured tensions to the calculated surface energies. On 46 pairs, changes were 0.73 J/m² off, against 0.84 for predicting none, but changes of substrate alone were no better than predicting none, and Fe, Co and Ni on silica came out about 1 J/m² too low. So the least change is supported only for a change of metal. A single contact angle, fitted to all pairs, does better, at 0.60. Pairs that reacted in the laboratory were left out, though some are allowed here, such as Ti on MgO. The angle was not scored, and the height and the barrier are unchecked. Three pairs that were found later, on Y₂O₃ and BaTiO₃, were missed by 0.4 to 0.6 J/m², and leave those figures nearly as they are. Only 16 of the listed crystals were compared, so the rest are unchecked, as are films of Sb, Bi and compounds.", "properties": {"work of adhesion": {"bar": "missed, with an error in a change of 0.73 J/m² where at most 0.45 was allowed, and 73% of signs right where 80% were needed", "least_change_taken_as_resolved": "0.8 J/m²"}}, "failed": {"a work of adhesion's change between two substrates": "an error in a change of 0.68 J/m², against a bar of 0.45 and 0.60 for predicting no change"}}, "known_limit": "The work to part is the strained film's, while the metal's surface energy is the unstrained one. The contact angle, the cap on the work of adhesion and any interface energy therefore mix the two, and may be biased where the strain changes the film's area by over 5%, as it does in this cell. The size of that bias wasn't calculated.", "warnings": ["The film is perfectly ordered, and none of its elements is let gather at a face. Its contact angle is only formal."], "work_of_adhesion_J_per_m2": 1.93, "work_to_part_J_per_m2": 1.93, "work_to_part_before_sides_relax_J_per_m2": 4.34, "work_to_part_by_PET_MAD_J_per_m2": 1.74, "contact_angle_degrees": 93, "metal_surface_energy_J_per_m2": 2.05, "ceramic_surface_energy_mean_of_both_faces_J_per_m2": 2.02, "first_layer_above_highest_ceramic_atom_angstrom": 1.13, "first_layer_to_nearest_ceramic_atom": {"Al–O": {"least_angstrom": 1.88, "mean_angstrom": 3.05}, "Al–Hf": {"least_angstrom": 2.76, "mean_angstrom": 2.9}, "Ti–O": {"least_angstrom": 1.94, "mean_angstrom": 2.28}, "Ti–Hf": {"least_angstrom": 3.18, "mean_angstrom": 3.36}}, "in_the_top_angstrom_of_a_cell_of_the_bare_face": "4 O and 2 Hf", "area_angstrom2": 73.1, "film_principal_strains": [0.0332, 0.0227], "angle_as_laid_between_film_shortest_in_plane_bond_and_face_shortest_repeat_degrees": 90.0, "k_mesh": [5, 2, 1], "electron_barrier_with_HSE06_edges_eV": 1.86, "ceramic_HSE06_gap_on_its_mesh_eV": 6.14, "barrier_range_over_the_middle_atoms_eV": 0.74, "barrier_definition": "The bulk's HSE06 conduction edge, lined up on the electrostatic potential at the slab's middle atoms, less the slab's r²SCAN+rVV10 Fermi level. The range is the span of those atoms' line-ups. That span is between single sites of a thin, relaxed slab, and isn't the mean's error. In 173 test designs the innermost atoms alone moved the mean by at most about 0.25 eV.", "bulk_HSE06_and_r2SCAN_edges_seconds_on_16_CPUs": 103, "crystals": ["HfO₂ is indexed in Pca21, with a = 5.230 Å, b = 5.018 Å, c = 5.045 Å, as DFT relaxed it. It started from the Materials Project's entry mp-685097, which PET-MAD relaxed first.", "TiAl is indexed in P4/mmm, with a = 2.806 Å, c = 4.057 Å, as DFT relaxed it. It started from the Materials Project's entry mp-1953, which PET-MAD relaxed first."], "structure_relaxed_by_PET_MAD": {"cell_angstrom": [[0.0, 5.045, 0.0], [-14.496, 0.0, 0.0], [0.0, 0.0, 29.598]], "elements": ["O", "O", "O", "O", "O", "O", "Hf", "Hf", "Hf", "Hf", "O", "O", "O", "O", "Hf", "Hf", "Hf", "Hf", "O", "O", "O", "O", "O", "O", "O", "O", "O", "O", "O", "O", "Hf", "Hf", "Hf", "Hf", "O", "O", "O", "O", "Hf", "Hf", "Hf", "Hf", "O", "O", "O", "O", "O", "O", "O", "O", "O", "O", "O", "O", "Hf", "Hf", "Hf", "Hf", "O", "O", "O", "O", "Hf", "Hf", "Hf", "Hf", "O", "O", "O", "O", "O", "O", "Ti", "Ti", "Ti", "Ti", "Ti", "Al", "Al", "Al", "Al", "Al", "Ti", "Ti", "Ti", "Ti", "Ti", "Al", "Al", "Al", "Al", "Al", "Ti", "Ti", "Ti", "Ti", "Ti", "Al", "Al", "Al", "Al", "Al", "Ti", "Ti", "Ti", "Ti", "Ti", "Al", "Al", "Al", "Al", "Al"], "positions_angstrom": [[-2.454, 1.201, 5.5], [-9.702, 1.201, 5.5], [-6.848, 3.395, 5.515], [-14.096, 3.395, 5.515], [-2.361, 3.814, 5.672], [-9.609, 3.814, 5.672], [-4.039, 0.007, 5.947], [-11.287, 0.007, 5.947], [-0.706, 4.972, 5.973], [-7.954, 4.972, 5.973], [-5.944, 0.827, 6.04], [-13.192, 0.827, 6.04], [-4.441, 3.233, 6.796], [-11.689, 3.233, 6.796], [-2.484, 2.509, 7.228], [-9.733, 2.509, 7.228], [-6.286, 2.542, 7.247], [-13.534, 2.542, 7.247], [-0.796, 1.267, 7.596], [-8.044, 1.267, 7.596], [-3.631, 0.718, 7.706], [-10.879, 0.718, 7.706], [-0.757, 3.81, 7.702], [-8.005, 3.81, 7.702], [-5.897, 1.255, 9.059], [-13.146, 1.255, 9.059], [-3.083, 3.217, 9.101], [-10.331, 3.217, 9.101], [-5.81, 3.787, 9.154], [-13.059, 3.787, 9.154], [-0.362, 0.016, 9.394], [-7.61, 0.016, 9.394], [-4.152, 5.023, 9.566], [-11.4, 5.023, 9.566], [-2.184, 0.693, 9.977], [-9.432, 0.693, 9.977], [-0.685, 3.265, 10.493], [-7.908, 3.344, 10.598], [-5.97, 2.56, 10.833], [-13.23, 2.504, 10.856], [-2.474, 2.473, 10.967], [-9.739, 2.477, 11.023], [-4.405, 1.206, 11.227], [-11.625, 1.207, 11.253], [-7.109, 0.888, 11.36], [-14.332, 0.758, 11.332], [-4.168, 3.707, 11.222], [-11.423, 3.731, 11.343], [-2.277, 1.111, 12.72], [-9.591, 1.171, 12.722], [-6.038, 3.834, 12.778], [-13.749, 3.28, 12.763], [-2.21, 3.671, 12.79], [-9.246, 3.691, 12.933], [-3.957, -0.116, 12.892], [-11.173, -0.165, 13.066], [-0.464, 4.977, 13.086], [-7.727, 5.075, 13.096], [-4.454, 1.561, 13.982], [-12.87, 0.597, 13.871], [-4.013, 3.989, 14.758], [-11.432, 3.029, 14.118], [-2.435, 2.387, 14.486], [-9.57, 2.287, 14.576], [-5.879, 2.819, 14.697], [-13.392, 2.479, 14.639], [-0.612, 1.407, 14.471], [-7.555, 1.829, 14.097], [-2.592, 0.852, 16.037], [-10.109, 0.315, 14.98], [-0.776, 3.845, 14.927], [-7.059, 4.52, 15.031], [-15.572, 9.656, 16.701], [-18.434, 9.635, 16.797], [-21.455, 9.886, 16.916], [-24.388, 10.109, 16.909], [-27.246, 9.998, 17.32], [-14.104, 7.314, 17.442], [-17.071, 7.213, 17.398], [-20.025, 7.259, 17.403], [-22.949, 7.417, 17.307], [-25.821, 7.491, 17.268], [-15.603, 6.419, 19.532], [-18.565, 6.426, 19.525], [-21.498, 6.454, 19.534], [-24.346, 6.46, 19.536], [-27.178, 6.478, 19.594], [-14.214, 9.012, 19.466], [-17.087, 9.006, 19.423], [-19.994, 9.003, 19.41], [-22.906, 9.016, 19.42], [-25.743, 9.015, 19.463], [-15.639, 8.115, 21.79], [-18.538, 8.115, 21.79], [-21.437, 8.115, 21.79], [-24.336, 8.115, 21.79], [-27.236, 8.115, 21.79], [-14.189, 10.637, 21.79], [-17.088, 10.637, 21.79], [-19.988, 10.637, 21.79], [-22.887, 10.637, 21.79], [-25.786, 10.637, 21.79], [-15.639, 9.747, 24.098], [-18.538, 9.747, 24.098], [-21.437, 9.747, 24.098], [-24.336, 9.747, 24.098], [-27.236, 9.747, 24.098], [-14.189, 7.225, 24.098], [-17.088, 7.225, 24.098], [-19.988, 7.225, 24.098], [-22.887, 7.225, 24.098], [-25.786, 7.225, 24.098]]}, "structure_relaxed_by_DFT": {"cell_angstrom": [[0.0, 5.045, 0.0], [-14.496, 0.0, 0.0], [0.0, 0.0, 29.598]], "elements": ["O", "O", "O", "O", "O", "O", "Hf", "Hf", "Hf", "Hf", "O", "O", "O", "O", "Hf", "Hf", "Hf", "Hf", "O", "O", "O", "O", "O", "O", "O", "O", "O", "O", "O", "O", "Hf", "Hf", "Hf", "Hf", "O", "O", "O", "O", "Hf", "Hf", "Hf", "Hf", "O", "O", "O", "O", "O", "O", "O", "O", "O", "O", "O", "O", "Hf", "Hf", "Hf", "Hf", "O", "O", "O", "O", "Hf", "Hf", "Hf", "Hf", "O", "O", "O", "O", "O", "O", "Ti", "Ti", "Ti", "Ti", "Ti", "Al", "Al", "Al", "Al", "Al", "Ti", "Ti", "Ti", "Ti", "Ti", "Al", "Al", "Al", "Al", "Al", "Ti", "Ti", "Ti", "Ti", "Ti", "Al", "Al", "Al", "Al", "Al", "Ti", "Ti", "Ti", "Ti", "Ti", "Al", "Al", "Al", "Al", "Al"], "positions_angstrom": [[-2.454, 1.201, 5.5], [-9.702, 1.201, 5.5], [-6.848, 3.395, 5.515], [-14.096, 3.395, 5.515], [-2.361, 3.814, 5.672], [-9.609, 3.814, 5.672], [-4.039, 0.007, 5.947], [-11.287, 0.007, 5.947], [-0.706, 4.972, 5.973], [-7.954, 4.972, 5.973], [-5.944, 0.827, 6.04], [-13.192, 0.827, 6.04], [-4.441, 3.233, 6.796], [-11.689, 3.233, 6.796], [-2.484, 2.509, 7.228], [-9.733, 2.509, 7.228], [-6.286, 2.542, 7.247], [-13.534, 2.542, 7.247], [-0.796, 1.267, 7.596], [-8.044, 1.267, 7.596], [-3.631, 0.718, 7.706], [-10.879, 0.718, 7.706], [-0.757, 3.81, 7.702], [-8.005, 3.81, 7.702], [-5.897, 1.255, 9.059], [-13.146, 1.255, 9.059], [-3.083, 3.217, 9.101], [-10.331, 3.217, 9.101], [-5.81, 3.787, 9.154], [-13.059, 3.787, 9.154], [-0.362, 0.016, 9.394], [-7.61, 0.016, 9.394], [-4.152, 5.023, 9.566], [-11.4, 5.023, 9.566], [-2.184, 0.693, 9.977], [-9.432, 0.693, 9.977], [-0.695, 3.255, 10.456], [-7.916, 3.322, 10.555], [-5.978, 2.571, 10.861], [-13.235, 2.514, 10.881], [-2.475, 2.466, 10.996], [-9.749, 2.474, 11.06], [-4.403, 1.221, 11.202], [-11.633, 1.225, 11.225], [-7.091, 0.864, 11.325], [-14.327, 0.754, 11.308], [-4.152, 3.723, 11.212], [-11.415, 3.749, 11.322], [-2.279, 1.079, 12.699], [-9.597, 1.132, 12.684], [-6.057, 3.797, 12.721], [-13.717, 3.306, 12.734], [-2.208, 3.648, 12.781], [-9.244, 3.657, 12.898], [-3.957, -0.112, 12.902], [-11.19, -0.187, 13.093], [-0.464, 4.984, 13.106], [-7.743, 5.047, 13.074], [-4.444, 1.588, 13.927], [-12.878, 0.58, 13.882], [-4.051, 3.997, 14.728], [-11.42, 3.006, 14.049], [-2.426, 2.414, 14.508], [-9.552, 2.258, 14.589], [-5.898, 2.791, 14.694], [-13.366, 2.492, 14.661], [-0.604, 1.495, 14.373], [-7.548, 1.815, 14.006], [-2.563, 0.797, 15.976], [-10.092, 0.301, 14.94], [-0.747, 3.901, 14.909], [-7.063, 4.492, 14.969], [-15.588, 9.586, 16.763], [-18.417, 9.594, 16.774], [-21.482, 9.878, 16.877], [-24.376, 10.007, 16.873], [-27.218, 9.946, 17.266], [-14.096, 7.249, 17.386], [-17.074, 7.151, 17.33], [-19.987, 7.197, 17.351], [-22.881, 7.355, 17.246], [-25.795, 7.429, 17.235], [-15.595, 6.416, 19.491], [-18.535, 6.412, 19.497], [-21.459, 6.427, 19.515], [-24.312, 6.432, 19.491], [-27.162, 6.457, 19.546], [-14.191, 8.98, 19.433], [-17.068, 8.966, 19.368], [-19.972, 8.965, 19.374], [-22.875, 8.976, 19.38], [-25.725, 8.987, 19.426], [-15.617, 8.086, 21.737], [-18.516, 8.086, 21.737], [-21.416, 8.086, 21.737], [-24.315, 8.086, 21.737], [-27.214, 8.086, 21.737], [-14.168, 10.608, 21.737], [-17.067, 10.608, 21.737], [-19.966, 10.608, 21.737], [-22.865, 10.608, 21.737], [-25.765, 10.608, 21.737], [-15.617, 9.718, 24.045], [-18.516, 9.718, 24.045], [-21.416, 9.718, 24.045], [-24.315, 9.718, 24.045], [-27.214, 9.718, 24.045], [-14.168, 7.196, 24.045], [-17.067, 7.196, 24.045], [-19.966, 7.196, 24.045], [-22.865, 7.196, 24.045], [-25.765, 7.196, 24.045]]}, "notes_on_the_results": {"warnings": ["The ceramic's highest atom, from which the height is taken, is one O that stands 1.09 Å higher than the top of the bare face. It needn't have risen alone."]}, "run_times": ["search of a film's placings with PET-MAD (112 atoms): 157 s on 16 vCPUs (AMD EPYC).", "r²SCAN+rVV10 relaxation of a slab, 6 runs (40 to 112 atoms): 26 to 891 s each on 16 vCPUs (AMD EPYC, Intel Xeon).", "r²SCAN+rVV10 levels of a slab (112 atoms): 91 s on 16 vCPUs (AMD EPYC)."]}